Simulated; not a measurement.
{"subject": "A step of wet etching: the Sc–O bond of ScF₂(H₂O)–OSc(OH)₂(H₂O), attacked in water by HF, with 3 further water molecules", "context": "The cluster is a free molecule that stands for one site of Sc₂O₃, with no lattice to hold it. A metal starts with at most four neighbours here, fewer than it has in many solids, and so may react far more easily than its film. Its levels include its uptake of water, which is taken to be fast, so they aren't like for like with a nonmetal's. It can take up only the case's own few waters, which it shares with any second metal, so it may still have too few. The etchant is met in dilute HF. Clusters and etchants are crossed systematically, so this needn't be a workable etch, and one step's rate isn't a film's etch rate.", "cluster_smiles": "[OH][Sc]([OH])(<-[OH2])[O:2][Sc:1](<-[OH2])([F])[F]", "etchant_smiles": "[FH:3]", "numbered_atoms": "1 is the centre, 2 leaves it, and 3 or an atom like it attacks. Protons on N, O, S and halogens are free to move, so the names are of the starting forms.", "total_charge": 0, "method": {"search": "A learned potential (OrbMol-v2), with a correction for the solvent that we fitted to DFT, searched at random for the complexes, intermediates and saddles, with protons passing directly or by way of the other molecules. It kept only paths on which the named etchant breaks the named bond, though a water may bind the centre too, and which leave the cluster's other bonds whole. So an attack by another of the molecules, on another bond or on a capping group may be faster. It also left out structures with a further bridge to a metal, which can be much lower. Most of that search ran on a quicker network that we taught to copy the potential, which then refined the lowest. A second search tried more of the waters on each metal, and other ways of sharing them and their protons, at the minima and saddles of the likelier paths, and a third did so again at those that then seemed to decide the barrier. DFT converged those that seemed clearly lower, and ωB97M-V chose among them. B3LYP-D4 binds each of a metal's ligands about 10 kJ/mol more weakly than ωB97M-V. That, and its liking for H₃O⁺, were then allowed for in choosing those forms, the paths and the side wells. All structures are closed shells, so no path by way of radicals, or of the solid's own electrons and holes, was searched.", "structures_and_vibrations": "B3LYP-D4 in PySCF, in a C-PCM continuum of water with SMD's radii (but at least 2 Å for metals), then converged the lowest candidates, followed each saddle downhill to both its ends by relaxations in short steps, and gave the vibrations, by differences of its forces. Its basis is def2-SVP on H to F, and def2-TZVP on heavier atoms without the main groups' f functions, with diffuse functions on N, chalcogens and halogens. Every structure, vibration and energy here is from DFT or beyond. ", "energies": "Final energies are single points by PySCF, in the def2-TZVPD basis with density fitting, in SMD's continuum of water at 25 °C, with SMD18's radii for Br and I and at least 2 Å for each metal. Elements past Kr have def2's scalar-relativistic core potentials, and there is no other relativity, no spin–orbit coupling and no counterpoise correction. The second continuum is C-PCM, with 1.2 times the van der Waals radii (1.32 Å for H, and at least 2.4 Å for metals) and no surface tensions. The values in a vacuum are on the same structures. There most ions with two or more negative charges don't bind their last electrons, which only the basis holds in. CCSD(T) is a composite estimate of its basis limit in a vacuum, with ωB97M-V's solvation energy added: Hartree–Fock in quadruple zeta, MP2's correlation extrapolated from triple and quadruple zeta (both by PySCF), and Psi4's DLPNO-CCSD(T) less its local MP2 in triple zeta, with its normal cut-offs, but for a tight one on pairs and looser ones on triples. The bases are jun-cc-pV(n+d)Z for H, B to F and Al to Cl, cc-pwCVnZ for the d block, and aug-cc-pwCVnZ less its highest diffuse shell for the heavier p block, with core potentials from Cu on. The d block's outer cores and the heavier p block's d shells are correlated, and other cores are frozen. On 14 small reactions of ours, the local approximation was 0.014 eV (0.6% of their mean size) from canonical CCSD(T) on average, and at most 0.04 eV (3%), and bound every complex a little too weakly.", "charges_and_bond_orders": "Charges, Wiberg's bond orders (both in intrinsic atomic orbitals) and frontier levels are ωB97M-V's in SMD. Atoms are numbered by their lines in that point's own structure, and angles are in degrees.", "free_energies": "A free energy adds to each method's energy the zero-point and thermal terms of a rigid rotor and harmonic oscillator, with Grimme's free-rotor entropy for soft modes, at 1 mol/L. Each state is the lowest arrangement that was found for it, with no symmetry number or entropy of conformers, so values are for one bond. Changes of conformer and of hydrogen bonds, the moves of protons away from an intermediate's centre or within the reactants' and products' complexes, and a metal's uptake of water are all taken to be fast.", "barriers_and_rates": "The barrier is the largest rise in free energy along the path, from the separate reactants, their complex, or any intermediate that is reached before that rise's top. B3LYP-D4, with estimated thermal terms, judges which minima off the path are so reached. But where such a minimum seemed deep enough to raise the barrier, and its way in lay within about 30 kJ/mol of that top, ωB97M-V at 25 °C settles it for all methods. Every method's barrier is along the path that is lowest by ωB97M-V, which needn't be its own lowest. Rates are Eyring's, with no tunnelling or recrossing. The continuum is that of pure water at 25 °C at every temperature, which is a rough stand-in for a hot or concentrated bath, and its own entropy is counted in the energy. Bringing molecules together costs a gas's entropy here, so a barrier from the separate reactants probably grows too fast with temperature, by roughly 15 kJ/mol in 100 K, and these rates give no reliable activation energy."}, "known_errors": "These calculations missed their check against measurements, in every method. On 31 measured rates of molecules in water, ωB97M-V's barriers are 13 kJ/mol (17%) off on average, which is over a hundredfold in rate. It orders 49 of 53 clearly different pairs of molecules' rates rightly, but its differences are about as far off as the measured ones are large. Against 19 etch rates of Si, Ge and their compounds, each taken as one site's barrier, it's 27 kJ/mol (30%) off, and orders only 16 of 21 clear pairs rightly, so it doesn't predict selectivities. Its 22 activation energies are 30 kJ/mol (51%) too low on average. No molecule tested an oxidation, fluoride's attack on Si, or any bond of Si or Ge but Si–O, and nothing tested HfO₂, ZrO₂, a low-k film or any III–V compound but AlN. For metals, ωB97M-V's barriers are 15 kJ/mol (29%) too low on average for eight exchanges on dissolved Al and Ga. Against nine etch rates of metals' oxides they are 44 (54%) too low, and order only 8 of 14 clear pairs rightly. In our own tests, three new searches in place of the one, with an earlier and less thorough way of following them up, moved 102 barriers by 4 kJ/mol (6%) on average, 13 of them by over 10, and by at most 26. Converging and vibrating the structures again in a triple-zeta basis on every atom moved 21 smaller cases' barriers by 1.2 kJ/mol (1.4%) on average, and by at most 4. The forces leave out the grid's response. Adding it, on a finer grid, moved 34 structures' free energies by 0.3 kJ/mol on average (0.4% of a typical barrier), and by at most 3.", "separate_reactants": {"about": "The zero of every level is the cluster alone at 1 mol/L, and the etchant together with its waters at 1 mol/L, each in the continuum. The cluster's form has OH(Sc) and OH(Sc)(Sc) in place of the named form's O(Sc)(Sc) and OH₂(Sc), since none was found that is clearly lower by ωB97M-V. Its metal has taken up no more water there, so the other levels include any that it then binds.", "cluster": {"centre": "Sc6", "centre's_charge": 1.57, "centre's_neighbours": [{"atoms": "Sc6–O5", "group": "OH(Sc), which leaves", "length_ang": 2.05, "bond_order": 0.5, "charge": -0.85, "hydrogen_bonds_accepted": 0}, {"atoms": "Sc6–O7", "group": "OH", "length_ang": 1.986, "bond_order": 0.64, "charge": -0.88, "hydrogen_bonds_accepted": 1, "angle_from_the_leaving_atom": 102}, {"atoms": "Sc6–F8", "group": "F", "length_ang": 1.91, "bond_order": 0.67, "charge": -0.62, "hydrogen_bonds_accepted": 0, "angle_from_the_leaving_atom": 111}, {"atoms": "Sc6–F9", "group": "F", "length_ang": 1.916, "bond_order": 0.65, "charge": -0.62, "hydrogen_bonds_accepted": 0, "angle_from_the_leaving_atom": 110}], "highest_filled_eV": -11.01, "lowest_empty_eV": 0.459, "imaginary_modes_counted_as_real_per_cm": ["22i"]}, "etchant_with_its_waters": {"molecules": "HF + 3 H₂O", "highest_filled_eV": -11.694}}, "mechanism": "binding first: the metal takes a new group, beside its waters or in place of one, and the bond breaks afterwards", "lowest_path_found": [{"point": "the reactants' complex", "molecules": "Sc₂H₁₃O₈F₂⁺ + F⁻", "free_energy_at_25_C_kJ_per_mol": {"ωB97M-V": -99.2, "PBE0-D3(BJ)": -78.8, "r²SCAN-D4": -95.7, "LC-ωPBE-D3(BJ)": -89.3, "ωB97M-V in C-PCM": -120.7}, "energy_without_thermal_terms_by_ωB97M-V_kJ_per_mol": -173.5, "centre": "Sc6", "centre's_charge": 1.44, "centre's_neighbours": [{"atoms": "Sc6–O5", "group": "OH(Sc), which leaves", "length_ang": 2.09, "bond_order": 0.48, "charge": -0.84, "hydrogen_bonds_accepted": 0}, {"atoms": "Sc6–O7", "group": "OH₂", "length_ang": 2.241, "bond_order": 0.3, "charge": -0.7, "hydrogen_bonds_accepted": 0, "angle_from_the_leaving_atom": 173}, {"atoms": "Sc6–F8", "group": "F", "length_ang": 1.981, "bond_order": 0.54, "charge": -0.6, "hydrogen_bonds_accepted": 1, "angle_from_the_leaving_atom": 89}, {"atoms": "Sc6–F9", "group": "F", "length_ang": 1.929, "bond_order": 0.66, "charge": -0.61, "hydrogen_bonds_accepted": 0, "angle_from_the_leaving_atom": 100}, {"atoms": "Sc6–O11", "group": "OH₂", "length_ang": 2.195, "bond_order": 0.33, "charge": -0.76, "hydrogen_bonds_accepted": 0, "angle_from_the_leaving_atom": 88}, {"atoms": "Sc6–O12", "group": "OH₂", "length_ang": 2.225, "bond_order": 0.3, "charge": -0.75, "hydrogen_bonds_accepted": 0, "angle_from_the_leaving_atom": 93}]}, {"point": "saddle 1", "what": "Between the two ends of its descents, Sc6–F10 forms.", "unstable_mode_per_cm": "126i", "that_mode_mostly_changes": ["Sc6–F10"], "free_energy_at_25_C_kJ_per_mol": {"ωB97M-V": -82.1, "PBE0-D3(BJ)": -55.2, "r²SCAN-D4": -78.2, "LC-ωPBE-D3(BJ)": -69.5, "ωB97M-V in C-PCM": -105.3}, "energy_without_thermal_terms_by_ωB97M-V_kJ_per_mol": -163.7, "centre": "Sc6", "centre's_charge": 1.48, "centre's_neighbours": [{"atoms": "Sc6–O5", "group": "OH(Sc), which leaves", "length_ang": 2.085, "bond_order": 0.45, "charge": -0.85, "hydrogen_bonds_accepted": 0}, {"atoms": "Sc6–O4", "group": "OH₂", "length_ang": 2.169, "bond_order": 0.37, "charge": -0.73, "hydrogen_bonds_accepted": 0, "angle_from_the_leaving_atom": 83}, {"atoms": "Sc6–F8", "group": "F", "length_ang": 1.907, "bond_order": 0.69, "charge": -0.6, "hydrogen_bonds_accepted": 0, "angle_from_the_leaving_atom": 106}, {"atoms": "Sc6–F9", "group": "F", "length_ang": 1.932, "bond_order": 0.63, "charge": -0.63, "hydrogen_bonds_accepted": 0, "angle_from_the_leaving_atom": 149}, {"atoms": "Sc6–F10", "group": "F", "length_ang": 2.789, "bond_order": 0.1, "charge": -0.68, "hydrogen_bonds_accepted": 3, "angle_from_the_leaving_atom": 76}, {"atoms": "Sc6–O11", "group": "OH₂", "length_ang": 2.215, "bond_order": 0.31, "charge": -0.73, "hydrogen_bonds_accepted": 0, "angle_from_the_leaving_atom": 89}]}, {"point": "intermediate 1", "what": "an intermediate with the bond whole, and a new group other than water on the metal", "molecules": "Sc₂H₁₃O₈F₃", "free_energy_at_25_C_kJ_per_mol": {"ωB97M-V": -138.8, "PBE0-D3(BJ)": -104.5, "r²SCAN-D4": -126.2, "LC-ωPBE-D3(BJ)": -122.6, "ωB97M-V in C-PCM": -168.9}, "energy_without_thermal_terms_by_ωB97M-V_kJ_per_mol": -208.6, "centre": "Sc6", "centre's_charge": 1.42, "centre's_neighbours": [{"atoms": "Sc6–O5", "group": "OH(Sc), which leaves", "length_ang": 2.139, "bond_order": 0.4, "charge": -0.85, "hydrogen_bonds_accepted": 0}, {"atoms": "Sc6–O7", "group": "OH₂", "length_ang": 2.28, "bond_order": 0.26, "charge": -0.71, "hydrogen_bonds_accepted": 0, "angle_from_the_leaving_atom": 83}, {"atoms": "Sc6–F8", "group": "F", "length_ang": 1.954, "bond_order": 0.6, "charge": -0.65, "hydrogen_bonds_accepted": 0, "angle_from_the_leaving_atom": 93}, {"atoms": "Sc6–F9", "group": "F", "length_ang": 1.995, "bond_order": 0.51, "charge": -0.61, "hydrogen_bonds_accepted": 1, "angle_from_the_leaving_atom": 93}, {"atoms": "Sc6–F10", "group": "F", "length_ang": 1.961, "bond_order": 0.6, "charge": -0.65, "hydrogen_bonds_accepted": 0, "angle_from_the_leaving_atom": 165}, {"atoms": "Sc6–O13", "group": "OH₂", "length_ang": 2.239, "bond_order": 0.29, "charge": -0.76, "hydrogen_bonds_accepted": 0, "angle_from_the_leaving_atom": 83}]}, {"point": "saddle 2", "what": "Between the two ends of its descents, Sc6–O5 breaks.", "unstable_mode_per_cm": "84i", "that_mode_mostly_changes": ["O5–Sc6"], "free_energy_at_25_C_kJ_per_mol": {"ωB97M-V": -90.6, "PBE0-D3(BJ)": -68.7, "r²SCAN-D4": -88.4, "LC-ωPBE-D3(BJ)": -80.3, "ωB97M-V in C-PCM": -119.6}, "energy_without_thermal_terms_by_ωB97M-V_kJ_per_mol": -158.8, "centre": "Sc6", "centre's_charge": 1.5, "centre's_neighbours": [{"atoms": "Sc6–O5", "group": "OH(Sc), which leaves", "length_ang": 3.151, "bond_order": 0.06, "charge": -0.84, "hydrogen_bonds_accepted": 1}, {"atoms": "Sc6–F8", "group": "F", "length_ang": 1.91, "bond_order": 0.69, "charge": -0.6, "hydrogen_bonds_accepted": 0, "angle_from_the_leaving_atom": 167}, {"atoms": "Sc6–F9", "group": "F", "length_ang": 1.965, "bond_order": 0.54, "charge": -0.61, "hydrogen_bonds_accepted": 1, "angle_from_the_leaving_atom": 82}, {"atoms": "Sc6–F10", "group": "F", "length_ang": 1.939, "bond_order": 0.62, "charge": -0.63, "hydrogen_bonds_accepted": 0, "angle_from_the_leaving_atom": 83}, {"atoms": "Sc6–O11", "group": "OH₂", "length_ang": 2.201, "bond_order": 0.32, "charge": -0.77, "hydrogen_bonds_accepted": 0, "angle_from_the_leaving_atom": 84}, {"atoms": "Sc6–O13", "group": "OH₂", "length_ang": 2.172, "bond_order": 0.33, "charge": -0.77, "hydrogen_bonds_accepted": 0, "angle_from_the_leaving_atom": 52}]}, {"point": "the products' complex", "molecules": "ScH₆O₃F₃ + ScH₇O₅", "free_energy_at_25_C_kJ_per_mol": {"ωB97M-V": -109.3, "PBE0-D3(BJ)": -86.5, "r²SCAN-D4": -103.6, "LC-ωPBE-D3(BJ)": -97.7, "ωB97M-V in C-PCM": -139.9}, "energy_without_thermal_terms_by_ωB97M-V_kJ_per_mol": -169.6, "centre": "Sc6", "centre's_charge": 1.44, "centre's_neighbours": [{"atoms": "Sc6–O5", "group": "OH(Sc), which leaves", "length_ang": 4.211, "bond_order": 0, "charge": -0.88, "hydrogen_bonds_accepted": 1}, {"atoms": "Sc6–O1", "group": "OH₂", "length_ang": 2.265, "bond_order": 0.27, "charge": -0.72, "hydrogen_bonds_accepted": 0}, {"atoms": "Sc6–F8", "group": "F", "length_ang": 1.947, "bond_order": 0.61, "charge": -0.64, "hydrogen_bonds_accepted": 0}, {"atoms": "Sc6–F9", "group": "F", "length_ang": 1.982, "bond_order": 0.53, "charge": -0.59, "hydrogen_bonds_accepted": 1}, {"atoms": "Sc6–F10", "group": "F", "length_ang": 1.946, "bond_order": 0.62, "charge": -0.64, "hydrogen_bonds_accepted": 0}, {"atoms": "Sc6–O11", "group": "OH₂", "length_ang": 2.215, "bond_order": 0.31, "charge": -0.76, "hydrogen_bonds_accepted": 0}, {"atoms": "Sc6–O13", "group": "OH₂", "length_ang": 2.206, "bond_order": 0.32, "charge": -0.75, "hydrogen_bonds_accepted": 0}], "imaginary_modes_counted_as_real_per_cm": ["44i"]}], "barrier": {"at_25_C_kJ_per_mol": {"ωB97M-V": 48.2, "PBE0-D3(BJ)": 35.8, "r²SCAN-D4": 37.8, "LC-ωPBE-D3(BJ)": 42.3, "ωB97M-V in C-PCM": 49.3}, "range_over_the_methods_kJ_per_mol": 13.5, "that_range_as_percent_of_ωB97M-V's_barrier": 28, "by_ωB97M-V_it_runs": "from intermediate 1 to saddle 2", "its_parts_by_ωB97M-V_kJ_per_mol": {"energy_in_a_vacuum": 29.2, "the_continuum": 20.6, "zero_point_energy": -3.8, "thermal_enthalpy": -3.5, "minus_T_times_entropy": 5.7}, "the_same_rise_by_the_structures'_B3LYP-D4_kJ_per_mol": 40.6}, "rates": [{"celsius": 25, "barrier_by_ωB97M-V_kJ_per_mol": 48.2, "log10_of_the_rate_per_second_with_1_mol_per_L_of_etchant": {"ωB97M-V": 4.3, "PBE0-D3(BJ)": 6.5, "r²SCAN-D4": 6.2, "LC-ωPBE-D3(BJ)": 5.4, "ωB97M-V in C-PCM": 4.2}}, {"celsius": 80, "barrier_by_ωB97M-V_kJ_per_mol": 49.5, "log10_of_the_rate_per_second_with_1_mol_per_L_of_etchant": {"ωB97M-V": 5.6, "PBE0-D3(BJ)": 7.4, "r²SCAN-D4": 7.1, "LC-ωPBE-D3(BJ)": 6.4, "ωB97M-V in C-PCM": 5.4}}], "net_reaction": {"about": "That bond's reaction with the neutral reagent, between separate molecules in the continuum with no explicit water, each at 1 mol/L but for water, which is pure. The form of [OH][Sc]([OH])(<-[OH2])[O][Sc](<-[OH2])([F])[F] that is used has OH(Sc) and OH(Sc)(Sc) in place of the named form's O(Sc)(Sc) and OH₂(Sc), since none was found that is clearly lower by ωB97M-V. Against eight measured equilibria, ωB97M-V's net reactions are 28 kJ/mol (109%) too favourable for the four in which HF replaces a borate's OH, and 6 (47%) off on average for the rest. Against the NBS tables (Wagman et al., J. Phys. Chem. Ref. Data 11, Suppl. 2, 1982), ωB97M-V in SMD hydrates a lone HF 14 kJ/mol (43%) too weakly, and a water 4 kJ/mol (16%) too strongly, which by itself makes the side with HF too high.", "smiles": "F + [OH][Sc]([OH])(<-[OH2])[O][Sc](<-[OH2])([F])[F] >> [OH2]->[Sc]([F])([F])[F] + [OH][Sc]([OH])([OH])<-[OH2]", "free_energy_at_25_C_kJ_per_mol": {"ωB97M-V": -29.7, "PBE0-D3(BJ)": -23.0, "r²SCAN-D4": -28.2, "LC-ωPBE-D3(BJ)": -29.2, "CCSD(T)": -24.9, "ωB97M-V in C-PCM": -18.6}, "energy_without_thermal_terms_by_ωB97M-V_kJ_per_mol": -11.1}, "other_saddles_or_held_points": {"about": "These are the structures' own B3LYP-D4 energies, with no thermal terms, above the reactants' complex. None is on the paths above.", "list": [{"between": ["the products' complex", "an intermediate with the bond whole, and a new group other than water on the metal"], "is_a_saddle": true, "energy_kJ_per_mol": 17.5, "changing_bonds_ang": ["O–Sc 2.99"]}, {"between": ["intermediate 1", "an intermediate with the bond whole, and a new group other than water on the metal"], "is_a_saddle": true, "energy_kJ_per_mol": 32.3, "changing_bonds_ang": ["O–H 1.14", "O–H 1.30"]}]}, "starts_in_the_search": 11701, "series": ["MF₂(H₂O)–OM(OH)₂(H₂O), in which what changes is the element M", "ScF₂(H₂O)–OSc(OH)₂(H₂O) with each etchant"], "structures_ang": {"the separate cluster": ["O -2.008 0.339 -2.004", "Sc -0.599 0.959 -0.834", "O 1.250 0.039 -1.333", "O -0.438 2.875 -0.749", "O -0.842 0.148 1.045", "Sc 0.300 -1.322 1.904", "O 1.588 -1.745 0.453", "F -0.769 -2.823 2.409", "F 1.218 -0.633 3.437", "H -2.518 0.845 -2.651", "H 2.047 0.574 -1.476", "H -1.556 0.522 1.587", "H -0.898 3.576 -1.231", "H 1.487 -0.715 -0.670", "H 1.738 -2.640 0.113"], "the reactants' complex": ["O -0.290 0.905 3.904", "Sc -0.119 0.639 1.984", "O 0.424 2.207 0.878", "O 2.021 0.052 2.127", "O -0.256 -1.023 0.728", "Sc 0.676 -1.168 -1.138", "O 1.594 -1.084 -3.180", "F 2.434 -0.977 -0.245", "F 0.619 -3.080 -1.387", "F -2.876 0.541 -0.812", "O -1.308 -0.927 -2.044", "O 0.725 1.038 -1.428", "O -2.227 0.837 1.546", "H 0.628 1.576 -0.571", "H 1.166 2.777 1.125", "H 2.317 -0.368 1.276", "H 2.271 -0.560 2.837", "H 1.617 -0.245 -3.669", "H 1.399 -1.773 -3.835", "H -1.136 -1.430 0.723", "H -2.525 0.733 0.560", "H -1.786 -1.729 -2.302", "H 0.094 1.413 -2.061", "H -2.733 1.567 1.933", "H -0.747 0.404 4.593", "H -1.979 -0.326 -1.543"], "saddle 1": ["O -2.493 -1.123 -1.719", "Sc -1.357 -0.528 -0.250", "O -2.076 1.315 0.228", "O 0.111 2.633 0.217", "O 0.232 0.303 -1.347", "Sc 1.769 1.492 -0.592", "O 0.091 -2.276 -0.234", "F 2.251 2.677 -2.006", "F 2.833 2.063 0.917", "F 2.054 -0.916 0.786", "O 3.212 -0.050 -1.259", "O -2.612 -1.765 1.135", "O -0.234 -0.227 1.725", "H -3.310 -1.634 -1.773", "H -2.758 1.705 -0.337", "H 0.221 3.128 1.043", "H -0.818 2.184 0.242", "H -0.135 -3.044 0.312", "H 0.950 -1.915 0.125", "H 0.523 -0.260 -2.081", "H 3.028 -0.658 -0.489", "H 4.159 0.163 -1.242", "H -3.548 -1.915 0.927", "H -2.570 -1.595 2.090", "H -0.245 0.691 2.035", "H 0.724 -0.447 1.548"], "intermediate 1": ["O 2.215 2.543 0.753", "Sc 0.417 1.191 0.449", "O 1.273 -0.158 1.689", "O 1.734 0.413 -1.213", "O -1.049 -0.083 -0.270", "Sc -0.983 -2.097 -0.986", "O -2.692 -2.383 0.496", "F -2.273 -1.727 -2.406", "F 0.640 -1.763 -2.097", "F -1.006 -4.052 -1.136", "O -0.716 2.256 1.655", "O 0.006 2.708 -1.202", "O 0.335 -2.392 0.801", "H 2.630 2.524 1.630", "H 1.142 -0.073 2.644", "H 2.673 0.275 -1.015", "H 1.397 -0.440 -1.599", "H -3.213 -1.600 0.733", "H -3.339 -3.087 0.325", "H -0.856 3.153 -1.207", "H 0.174 2.443 -2.121", "H -0.526 3.113 2.060", "H -1.902 0.348 -0.432", "H 2.123 3.483 0.526", "H 0.749 -1.550 1.199", "H 1.045 -3.046 0.726"], "saddle 2": ["O -0.401 -0.627 -3.016", "Sc -0.809 0.311 -0.977", "O -1.379 0.697 0.931", "O -0.382 -1.827 -0.385", "O 1.162 0.736 -0.723", "Sc 2.293 -0.343 2.014", "O -1.383 1.972 -1.894", "F 2.954 -0.584 3.789", "F 1.613 -2.044 1.300", "F 3.957 -0.398 1.020", "O 0.262 0.068 2.758", "O -2.841 -0.660 -1.369", "O 2.109 1.721 1.362", "H 0.205 -1.383 -3.071", "H -1.835 1.526 1.133", "H -1.121 -2.377 -0.084", "H 0.354 -1.963 0.265", "H -0.153 -0.034 -3.743", "H -2.272 2.113 -2.244", "H 1.800 0.661 -1.446", "H -0.144 -0.627 3.297", "H -0.437 0.331 2.039", "H -3.602 -0.268 -0.913", "H -3.114 -0.762 -2.295", "H 1.706 1.488 0.430", "H 1.458 2.275 1.821"], "the products' complex": ["O 2.444 -0.855 2.874", "Sc -1.128 0.886 -1.703", "O -1.166 1.552 0.191", "O -1.997 -1.029 -1.097", "O 0.599 -0.019 -2.117", "Sc 0.866 -1.909 1.637", "O -0.258 2.822 -2.416", "F -0.032 -2.576 3.231", "F -0.449 -2.539 0.295", "F 2.146 -3.366 1.473", "O -0.230 -0.018 1.997", "O -2.625 1.178 -2.947", "O 1.834 -0.777 0.010", "H 2.998 -1.387 3.469", "H -0.593 0.620 1.283", "H -1.432 -1.638 -0.543", "H -2.891 -1.049 -0.721", "H 2.158 -0.087 3.394", "H -0.821 3.613 -2.421", "H 0.886 -0.423 -2.946", "H -1.027 2.485 0.406", "H -0.875 -0.020 2.720", "H -2.838 2.001 -3.406", "H 0.593 3.106 -2.043", "H 1.367 -0.491 -0.852", "H 2.470 -0.081 0.231"]}, "run_times": ["search by a learned potential (OrbMol-v2) plus a model of solvation (26 atoms): 694 s on 32 vCPUs (AMD EPYC).", "convergence of saddles, with the descents to their ends, by B3LYP-D4 in C-PCM water, in PySCF, 9 runs (26 atoms): 472 to 962 s each on 16 vCPUs (AMD EPYC, Intel Xeon).", "relaxation of the lowest candidates by B3LYP-D4 in C-PCM water, in PySCF, 6 runs (26 atoms): 398 to 607 s each on 16 vCPUs (AMD EPYC, Intel Xeon).", "search by a learned potential (OrbMol-v2) plus a model of solvation, 7 runs (11 to 26 atoms): 67 to 1,666 s each on 16 vCPUs (AMD EPYC, Intel Xeon).", "vibrations by B3LYP-D4 in C-PCM water, in PySCF, 6 runs (26 atoms): 564 to 849 s each on 32 vCPUs (AMD EPYC, Intel Xeon).", "def2-TZVPD single points in PySCF, in four functionals in SMD water, and in ωB97M-V also in C-PCM and a vacuum, 13 runs (26 atoms): 705 to 1,011 s each on 8 vCPUs (AMD EPYC, Intel Xeon).", "relaxation of the lowest candidates by B3LYP-D4 in C-PCM water, in PySCF, 2 runs (15 atoms): 441 to 444 s each on 8 vCPUs (AMD EPYC).", "vibrations by B3LYP-D4 in C-PCM water, in PySCF, 2 runs (15 atoms): 235 to 261 s each on 16 vCPUs (AMD EPYC).", "def2-TZVPD single points in PySCF, in four functionals in SMD water, and in ωB97M-V also in C-PCM and a vacuum, 7 runs (2 to 15 atoms): 11 to 455 s each on 4 vCPUs (AMD EPYC, Intel Xeon).", "relaxation of the lowest candidates by B3LYP-D4 in C-PCM water, in PySCF, 8 runs (2 to 11 atoms): 12 to 136 s each on 4 vCPUs (AMD EPYC, Intel Xeon).", "vibrations by B3LYP-D4 in C-PCM water, in PySCF, 5 runs (2 to 11 atoms): 7 to 135 s each on 4 vCPUs (AMD EPYC, Intel Xeon).", "search by a learned potential (OrbMol-v2) plus a model of solvation, 3 runs (2 to 10 atoms): 11 to 258 s each on 4 vCPUs (AMD EPYC)."]}